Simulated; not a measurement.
{"formula": "Zr6NiP2", "space_group": "P-62m", "property": "Bader charges", "method": {"name": "r²SCAN, with Bader's analysis of the density", "program": "our DFT code", "known_error": "In our tests on over 100 crystals, our DFT code's and VASP's mean charges of an element differed by 0.01 e in the median, and by about 0.3 e at most, in perchlorates, where our DFT code's match a calculation with all the electrons."}, "notes": ["A Bader charge is not an oxidation state: in a salt it's usually smaller, and in an alloy it also counts how the atoms share the space.", "Our own script averages the atoms' charges, and gives any maximum of the density on a bond between two like atoms of a non-metal or metalloid to those atoms.", "Electrons between the atoms, as in an electride, count as an atom's unless the density has a maximum there."], "values": {"mean_charges_e": {"Zr": 0.99, "Ni": -2.01, "P": -1.97}, "mean_basin_volumes_Å3": {"Zr": 16.8, "Ni": 20.1, "P": 23.5}}, "structure": {"cell": {"a": 7.337, "c": 3.605}, "sites": [["Zr", "3f", 0.4169, 0, 0], ["Zr", "3g", 0.7487, 0, 0.5], ["Ni", "1a", 0, 0, 0], ["P", "2d", "1/3", "2/3", 0.5]], "relaxed_in": "r²SCAN", "starting_structure": "a calculated one from the Alexandria database"}, "ground_state": {"method": "r²SCAN", "program": "our DFT code", "energy_above_hull_meV_per_atom": 43, "magnetic_order": "none"}, "run_times": {"this_property": ["Our DFT code, r²SCAN single point with Bader charges (9 atoms, 686 k-points): 46 s on 4 vCPUs (AMD EPYC)."]}}